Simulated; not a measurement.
{"fragment": "COOH", "formula": "CHO2", "covered_by": "PhMe*, 2 in the cell, or 1.1 a nm²", "abbreviations": {"PhMe": "toluene, C7H8"}, "face": "Mo(110)", "about": "Part of a network of reactions for the thermal atomic layer deposition of Mo on itself. The slab was cut from the crystal at rev-vdW-DF2's lattice (a = 3.149 Å), and is 6.7 Å thick, with its lowest 50% of atoms held. In rev-vdW-DF2's tests of this slab with Cl, CO and an adatom, a finer k-mesh than the energies' moved an energy of adsorption by up to 0.03 eV (1.5%), a wider cell (where the site was the same) by 0.02 eV (0.8%), and more held layers by 0.02 eV (0.9%), where the percentages are of those energies' mean size. ", "method": "Plane-wave PAW DFT in our DFT code. rev-vdW-DF2 made the structures and vibrations, from starts that learned potentials proposed, and r²SCAN+rVV10, optB88-vdW and RPBE are single points on those structures. optB88-vdW is close kin to rev-vdW-DF2, so their agreement shows little. RPBE has no dispersion, so it binds large fragments too weakly, to the slab and to each other. A star marks what is adsorbed. Energies are electronic, with no zero-point energy unless they say so. PET-MAD ran with D3 dispersion. The slab is Mo100, with its lowest 50 atoms held, in a cell of 1.75 nm² by 25 Å, with a dipole correction. Its k-mesh is 2×2 shifted for structures and 3×3 for energies, which are extrapolated from a Gaussian smearing of 0.2 eV. Each energy had a search for lower electronic states. rev-vdW-DF2's also tested for a magnet, and the other methods have spin only where it found one. In a bond or a structure the slab's atoms are marked (s) and the layer's (l), and z is from the slab's highest atom under the layer alone. Atoms count as bonded within 1.22 times the sum of their covalent radii plus 0.1 Å, and hollows of different stacking aren't told apart. Wavenumbers are with the slab held still, so by the reduced mass the stretch of a bond to one of its atoms is too low, by up to about half where that atom is much the lighter. The layer is held still too, so the stretch of a heavy atom's bond to one of its light atoms can be several times too low. The layer's copies are spectators, and whatever the equation names is added to them. Every structure has that same count, which stay whole on the slab but are arranged anew, and its energy is taken against the layer alone, as its own search arranged it, which needn't be the lowest way. What is added can squeeze the spectators into the rest of a small cell, which can cost more than on a wide face at this coverage. Only a metal atom that is added, bare or in a complex, may bond to spectators, and not if one of its ligands is their like. Any other bond to one counts as another species, and so as another step. Whether such a layer would form, or last at a process's temperature, isn't tested here.", "the_layer_alone_in_rev-vdW-DF2": {"copies_by_their_bonds": {"C to 1 Mo (×3); C to 2 Mo (×2); C to 3 Mo": 2}}, "known_errors": ["Against 9 binding energies of H, O and small molecules on Ru, Rh and Ir, derived from measurements, the mean absolute error was 0.33 eV (29% of the mean size) in rev-vdW-DF2, 0.49 (43%) in r²SCAN+rVV10, 0.33 (29%) in optB88-vdW and 0.29 (25%) in RPBE. In rev-vdW-DF2, all of them were too strong. RPBE's error is mostly that of NH₃ and two alkanes, which it binds too weakly or not at all. In rev-vdW-DF2, 7 differences between them of over 0.2 eV (0.61 on average) were 25% off, and 100% had the right sign. So rev-vdW-DF2 missed our pass mark (0.2 eV and 25%, with differences under 50% off and 85% right in sign). Trends between faces are barely tested. No measured case had a halogen, a precursor or a large ligand, or was on Mo or a compound.", "That check is of clean faces. Among spectators only two values were checked, water's binding among O on Ru and CO's barrier to burning among O on Rh (with 0.44 of a layer, against the measured 0.5), and the mean absolute error was 0.18 eV (20% of the mean size) in rev-vdW-DF2, 0.33 (37%) in r²SCAN+rVV10, 0.18 (21%) in optB88-vdW and 0.27 (30%) in RPBE. These are too few for a pass.", "A lower arrangement may exist. A fragment that is no step's reactant has seldom had such a start.", "Of 161 random states and tops on covered faces, a search twice as long from another seed found one lower by over 0.1 eV for 29 (18%), by 1.12 eV at most, and only a higher one for 25. It found one for 1 of the 2 that had none.", "In 14 random cases with no spin in the narrower cells, VASP's r²SCAN+rVV10 gave the saddles' heights over their two ends within 0.008 eV of this program's on average (1.0% of their mean size), and 0.04 eV at worst."], "search": "The learned potential PET-MAD relaxed 73 starts, and then 48 changes to the lowest. Some were set aside, as it broke up (5 starts); it bonded to a spectator (3 starts); a spectator broke up (1 start). Another learned potential relaxed the lowest again. DFT relaxed 4 of the proposed structures.", "reaction": "2 H2O(g) + CH4(g) → COOH* + 3.5 H2(g)", "its_energy_eV": {"covered": {"rev-vdW-DF2": 0.52, "r²SCAN+rVV10": 0.59, "optB88-vdW": 0.47, "RPBE": 1.57, "range": "1.10 eV, 140% of their mean size (0.12 eV without RPBE)", "signs": "agree"}, "clean": {"rev-vdW-DF2": 0.56, "r²SCAN+rVV10": 0.6, "optB88-vdW": 0.51, "RPBE": 1.54}}, "rise_from_the_clean_face_eV": {"rev-vdW-DF2": -0.04, "r²SCAN+rVV10": -0.02, "optB88-vdW": -0.05, "RPBE": 0.03, "range": "0.08 eV, of values near zero (0.03 eV without RPBE)", "signs": "too near zero to tell"}, "in_rev-vdW-DF2": {"bonded": "O to 3 Mo; C to 3 Mo", "bonded_on_the_clean_face": "O to 3 Mo; C to 3 Mo", "bonds_to_the_slab_Å": {"O1–Mo(s)": [2.2, 2.31, 2.38], "C2–Mo(s)": [2.16, 2.4, 2.4]}, "own_bonds_Å": {"O1–C2": 1.37, "C2–O3": 1.37, "O3–H4": 0.98}, "bader_charge_e": -1.05, "bader_charges_e": {"O1": -1.13, "C2": 0.59, "O3": -1.07, "H4": 0.56}, "work_function_eV": {"the_layer_alone": 3.99, "with_it": 3.99}, "wavenumbers_cm-1": "85 144 165 243 284 425 462 643 921 1095 1239 3563", "to_the_nearest_spectators_Å": ["O1–H(l) 2.98", "C2–H(l) 3.00"], "structure_Å": "O1 0.00 0.00 1.41; C2 1.14 -0.75 1.51; O3 1.42 -0.92 2.83; H4 2.22 -1.49 2.88; Mo(s) -0.34 -1.69 -0.13; Mo(s) -1.26 0.94 -0.13; Mo(s) 1.53 0.95 -0.15; Mo(s) 2.36 -1.63 -0.05; H(l) -2.24 -1.58 2.57; H(l) 1.71 2.03 2.48"}, "notes": ["Some of the clean face's values are from a cell of another width."], "run_times": ["a search for a fragment's layers with the learned potential PET-MAD (175 atoms): 1,630 s on 16 vCPUs (AMD EPYC).", "anneals by molecular dynamics, and relaxations with a learned potential, and not DFT (130 atoms): 56 s on one shared H100.", "relaxations with a learned potential, and not DFT, 2 runs (130 to 134 atoms): 1 to 2 s each on one shared H100.", "rev-vdW-DF2 relaxation of a slab in our DFT code, 8 runs (130 to 134 atoms): 280 to 1,057 s each on 16 vCPUs (AMD EPYC, Intel Xeon).", "rev-vdW-DF2 single point on a slab in our DFT code, with a search for lower electronic states, 4 runs (130 to 134 atoms): 67 to 1,497 s each on 16 vCPUs (AMD EPYC, Intel Xeon).", "a search for a fragment's poses with the learned potential PET-MAD (104 atoms): 553 s on 16 vCPUs (AMD EPYC).", "a search for a fragment's poses among spectators with the learned potential PET-MAD (134 atoms): 589 s on 16 vCPUs (AMD EPYC).", "r²SCAN+rVV10 single point on a slab in our DFT code, with a search for lower electronic states, 2 runs (130 to 134 atoms): 367 to 387 s each on 16 vCPUs (AMD EPYC).", "optB88-vdW single point on a slab in our DFT code, with a search for lower electronic states, 2 runs (130 to 134 atoms): 108 to 148 s each on 16 vCPUs (AMD EPYC).", "RPBE single point on a slab in our DFT code, with a search for lower electronic states, 2 runs (130 to 134 atoms): 103 to 120 s each on 16 vCPUs (AMD EPYC, Intel Xeon).", "rev-vdW-DF2 force constants of an adsorbate by finite differences in our DFT code (134 atoms): 5,665 s on 16 vCPUs (Intel Xeon)."]}